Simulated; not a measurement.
{"formula": "NdMg2Ag", "space_group": "Fm-3m", "property": "orbital make-up of the electronic states", "method": {"name": "r²SCAN, with Löwdin's projections of the states", "program": "our DFT code", "known_error": "In our tests on 61 crystals, our DFT code and VASP agreed within 0.05 eV on a centre and 1 point on a share nine times in ten, but another choice of orbitals often changes a share by 10 to 60% of itself, and typically moves a centre by 0.1 eV, or by 0.3 for an early metal's d and 0.7 for a metal's p."}, "notes": ["Our DFT code projects the states on free atoms' orbitals, made orthogonal by Löwdin's method, and our own script averages over energy, so counts and shares are approximate.", "A shell's centre is the mean energy of the middle 80% of its filled states, over all its element's atoms, and its marks are the means around their 10% and 90% points. Its count includes its share of the bonds, so a formally empty shell has one too.", "Energies are from the Fermi level, and states are counted down to −12 eV, or −17 for Nd 5d. A shell may have gaps between its marks, so its centre is a mean and needn't be a level. Weight in a distant band can pull a mark far out, and the centre too.", "Densities of states are of both spins, and are converged to about 5%, except beside narrow peaks and in dips. Those at the Fermi level are averaged over about 0.1 eV, so beside a steep edge they take in its tail.", "The rest of the states lies in shells that aren't named, such as most elements' outer s, or in no orbital, as between the atoms. Most metals' empty p shells aren't projected on, so their neighbours' counts and shares take in part of that weight.", "The d shell of Nd is wide enough to take in part of the neighbours' states, so its weight in the filled states and at the Fermi level can be too high.", "The remaining notes are on the crystal's structure and ground state.", "A real form can lie above another if it is made at high pressure or temperature. DFT can also misrank two forms, as r²SCAN puts rutile above anatase, and hcp Co above bcc.", "Nd is calculated as trivalent, with its 4f electrons held in the core, so their moment and levels are left out. Its PAW file is pslibrary's, regenerated with an added f projector that was set by agreement with VASP."], "caution": "The crystal's structure or ground state is in some doubt; see the notes after the results.", "structure": {"cell": {"a": 7.133}, "sites": [["Nd", "4a", 0, 0, 0], ["Mg", "8c", 0.25, 0.25, 0.25], ["Ag", "4b", 0.5, 0.5, 0.5]], "relaxed_in": "r²SCAN", "starting_structure": "a calculated one from the Materials Project"}, "values": {"filled_shells": {"Nd 5d": {"electrons_per_atom": 3.4, "centre_eV": -1.3, "lower_mark_eV": -3.8, "upper_mark_eV": -0.3}, "Ag 4d": {"electrons_per_atom": 9.8, "centre_eV": -4.59, "lower_mark_eV": -4.8, "upper_mark_eV": -4.2}}, "states_at_the_fermi_level_per_eV_per_atom": 0.38, "mean_states_per_eV_per_atom_in_ranges_from_the_fermi_level": {"−1.5 to 0 eV": 0.58, "−0.3 to 0 eV": 0.5, "0 to 0.3 eV": 0.29, "0 to 1.5 eV": 0.4}, "shares_at_the_fermi_level_percent": {"Nd 5d": 64, "Ag 4d": 4, "the rest": 33}, "states_at_the_fermi_level_per_eV_per_atom_of_its_element": {"Nd 5d": 0.98, "Ag 4d": 0.06}}, "ground_state": {"method": "r²SCAN", "program": "our DFT code", "energy_above_hull_meV_per_atom": 123, "magnetic_order_without_4f_moments": "none"}, "notes_on_the_results": {"notes": ["Within 1.5 eV of the Fermi level the density of states, per eV and atom and averaged over about 0.1 eV, is highest (0.90) at −0.55 eV. It stays above half of that from −0.88 to −0.12 eV. Within 1.5 eV of the Fermi level it is lowest (0.27) at +0.15 eV.", "The remaining notes are on the crystal's structure and ground state.", "The crystal lies 123 meV per atom above another structure of this formula, one from Alexandria in space group Cmcm."]}, "run_times": {"this_property": ["Our DFT code, r²SCAN single point with density of states (4 atoms, 9×9×9 k-mesh, 16×16×16 k-mesh for the density of states): 10 s on 4 vCPUs (AMD EPYC)."]}}